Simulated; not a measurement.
{"formula": "Nb3Mn4Al", "space_group": "P4/mmm", "property": "plasma frequency and Fermi velocity", "method": {"name": "r²SCAN", "program": "The DFT code and BoltzTraP2 26.3.1", "known_error": "In our tests on 28 metals, its plasma frequencies missed the measured ones by 13% in the median and were mostly too high, most of all in the magnets Fe and FeSn, at 1.7 and 2.6 times the measured."}, "notes": ["BoltzTraP2 interpolated the bands from 1452 irreducible k-points. The sums over the Fermi surface are at 300 K, without spin–orbit coupling. The plasma frequency is Drude's, unscreened. All electrons are taken to have one mean free path λ, which isn't calculated. Correlations that make electrons heavier are left out.", "These are the figures of the magnetic order that is given, and can change much with that order.", "The remaining notes are on the crystal's structure and ground state.", "r²SCAN can give a metal moments that are too large, or that the real one lacks, and can choose the wrong order.", "r²SCAN's large moments on Mn made several metals' volumes over 5% too large in our tests."], "caution": "The crystal's structure or ground state is in some doubt; see the notes after the results.", "values": {"plasma_frequency_eV": 3.01, "rms_fermi_velocity_1e5_m_per_s": 3.6, "resistivity_times_mean_free_path_1e-16_ohm_m2": 21.8, "lowest_plasma_frequency_eV": 0.8, "highest_plasma_frequency_eV": 3.64, "resistivity_times_mean_free_path_along_best_axis_1e-16_ohm_m2": 15.0, "resistivity_times_mean_free_path_along_worst_axis_1e-16_ohm_m2": 209}, "structure": {"cell": {"a": 3.056, "c": 12.629}, "sites": [["Nb", "1a", 0, 0, 0], ["Nb", "2g", 0, 0, 0.2412], ["Mn", "2h", 0.5, 0.5, 0.1214], ["Mn", "2h", 0.5, 0.5, 0.3772], ["Al", "1b", 0, 0, 0.5]], "relaxed_in": "r²SCAN", "starting_structure": "a calculated one from the Alexandria database"}, "ground_state": {"method": "r²SCAN", "program": "dft", "energy_above_hull_meV_per_atom": 115, "magnetic_order": "antiferromagnetic", "kind_of_order_is_decided_in_this_method": false}, "notes_on_the_results": {"notes": ["The plasma frequency is 3.64 eV in the ab plane and 0.80 along c, with a root mean square of 3.01. On their own k-mesh, these sums have 0.39 states per eV and atom at the Fermi level.", "The resistivity times λ is 15.0 × 10⁻¹⁶ Ω m² in the ab plane and 209 along c, with a harmonic mean of 21.8.", "The remaining notes are on the crystal's structure and ground state.", "The magnetic order is undecided, since the lowest states are too close to rank with confidence."]}, "run_times": {"this_property": ["r²SCAN single point with band energies, 13 runs (16 atoms, 392 k-points, spin-polarised): from 28 s (bands at 55 k-points) to 2.5 min (bands at 320 k-points) on 16 vCPUs, summing to 13 min.", "BoltzTraP2, band interpolation and Boltzmann transport, 5 runs (16 atoms, 18 bands): from 7 s (55 irreducible k-points) to 24 s (1,452 irreducible k-points) on 4 vCPUs (AMD EPYC), summing to 56 s.", "Together these used 3.5 vCPU-hours."]}}